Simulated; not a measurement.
{"formula": "Mo2BC", "space_group": "Cmcm", "property": "sound speeds, the Debye temperature, and rough estimates of the thermal conductivity", "method": {"name": "Christoffel's equation for sound, starting from the crystal as relaxed in BLYP", "program": "dft", "run_in": "BLYP", "by_quantity": ["Debye temperature, longitudinal speed of sound, transverse speed of sound: BLYP, from the elastic constants"], "in_general": "The elastic constants, from strained cells in the ground state's own method, give the speeds and the Debye temperature. Cahill's model gives the conductivity of a glass, and Slack's formula a rough one for the crystal, with no scattering calculated and the anharmonicity guessed from Poisson's ratio. In our test on 51 measured crystals, with r²SCAN's elastic constants, Slack's was typically off by a factor of 2.6, either way. The ground state's own program gives the stresses. Our own scripts fit the elastic constants to them, and apply the published formulas."}, "values": {"longitudinal_sound_speed_of_a_polycrystal_in_km/s": 7.73, "shear_sound_speed_of_a_polycrystal_in_km/s": 4.37, "Debye_mean_of_the_sound_speeds_in_km/s": 4.85, "highest_sound_speed_in_any_direction_in_km/s": 8.14, "lowest_sound_speed_in_any_direction_in_km/s": 4.06, "acoustic_impedance_of_a_polycrystal_in_MRayl": 63.7, "Debye_temperature_from_the_elastic_constants_in_K": 653, "least_lattice_thermal_conductivity_at_300_K_by_Cahill's_model_in_W/(m_K)": 1.42, "lattice_thermal_conductivity_at_300_K_by_Slack's_formula_in_W/(m_K)": null}, "structure": {"cell": {"a": 3.148, "b": 17.771, "c": 3.096}, "sites": [["Mo", "4c", 0, 0.0721, 0.25], ["Mo", "4c", 0, 0.314, 0.25], ["B", "4c", 0, 0.4732, 0.25], ["C", "4c", 0, 0.1907, 0.25]], "relaxed_in": "BLYP", "starting_structure": "a calculated one from the Materials Project"}, "notes_on_the_results": {"notes": ["Sound, from the elastic constants by the DFT code's BLYP: in a polycrystal 7.73 km/s lengthwise and 4.37 in shear, from a bulk modulus of 282 GPa, a shear modulus of 158 GPa and a density of 8.23 g/cm³. Its acoustic impedance is 63.7 MRayl.", "The three waves' speeds in km/s are 7.51, 5.04 and 4.26 along a; 7.48, 4.26 and 4.20 along b; 7.85, 5.04 and 4.20 along c. Over all directions they range from 4.06 to 8.14.", "Debye temperature: 653 K, from a mean speed of 4.85 km/s, which is over the single crystal's directions and weights the slowest waves most.", "Cahill's model gives 1.42 W/(m K) at 300 K for the conductivity that its lattice would have as a glass, which is roughly the least that it could have.", "In BLYP it is a metal, whose electrons carry and scatter heat, so Slack's estimate is left out."]}, "run_times": {"this_calculation": ["BLYP relaxation in a fixed cell for the elastic constants, 6 runs (8 atoms, 9,702 k-points): from 81 s to 4.5 min (both of those: 5 steps) on 16 vCPUs, summing to 14 min."]}}